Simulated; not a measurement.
{"formula": "CdCr2Se4", "space_group": "Fd-3m", "property": "the elastic constants, and the bulk, shear and Young's moduli", "method": {"name": "small strains, starting from the crystal as relaxed in r²SCAN+D4", "program": "our DFT code", "run_in": "r²SCAN+D4", "as_run": ["Our DFT code strained the relaxed crystal, in r²SCAN+D4."], "in_general": "The cell is strained slightly along each independent direction, its atoms are relaxed, and the elastic constants are read from the stresses, in the ground state's own method and magnetic order. The moduli are Hill's means for a dense polycrystal at 0 K. They say how a perfect crystal gives at first, and nothing of when it yields or breaks. Our DFT code, VASP or ABINIT gives the forces and stresses, and our own scripts fit the constants to them. Outside our DFT code they also relax the atoms, and they correct VASP's stress for its cutoff."}, "notes": ["Our DFT code strained the relaxed crystal, in r²SCAN+D4."], "structure": {"origin_choice": 2, "cell": {"a": 10.764}, "sites": [["Cd", "8a", 0.125, 0.125, 0.125], ["Cr", "16d", 0.5, 0.5, 0.5], ["Se", "32e", 0.2645, 0.2645, 0.2645]], "relaxed_in": "r²SCAN+D4", "starting_structure": "a measured one from the Crystallography Open Database"}, "values": {"bulk_modulus_in_GPa": 76, "shear_modulus_in_GPa": 28, "Young's_modulus_in_GPa": 74}, "notes_on_the_results": {"notes": ["Elastic constants in GPa (atoms relaxed under strains of about 1%): C₁₁ = 99.2, C₁₂ = 64.1, C₄₄ = 37.6.", "A polycrystal, by Hill's mean: bulk modulus 75.8 GPa, shear modulus 27.7 GPa, Young's modulus 74.1 GPa, Poisson's ratio 0.34.", "A scan of these strained cells with the program dftd4 found no sharp step in D4."]}, "run_times": {"this_calculation": ["Our DFT code, r²SCAN+D4 relaxation in a fixed cell for the elastic constants, 3 runs (14 atoms, 6×6×6 k-mesh, spin-polarised): from 26 s (1 step) to 7.1 min (4 steps) on 16 vCPUs (Intel Xeon), summing to 15 min.", "dftd4, D4 dispersion coefficients under strain (14 atoms): 2 s on 4 vCPUs (AMD EPYC).", "Together these used 3.9 vCPU-hours."]}}